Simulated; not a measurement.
{"formula": "HfZrCS", "space_group": "P6_3mc", "property": "plasma frequency and Fermi velocity", "method": {"name": "r²SCAN", "program": "The DFT code and BoltzTraP2 26.3.1", "known_error": "In our tests on 28 metals, its plasma frequencies missed the measured ones by 13% in the median and were mostly too high, most of all in the magnets Fe and FeSn, at 1.7 and 2.6 times the measured."}, "notes": ["BoltzTraP2 interpolated the bands from 375 irreducible k-points. The sums over the Fermi surface are at 300 K, without spin–orbit coupling. The plasma frequency is Drude's, unscreened. All electrons are taken to have one mean free path λ, which isn't calculated. Correlations that make electrons heavier are left out."], "values": {"plasma_frequency_eV": 3.35, "rms_fermi_velocity_1e5_m_per_s": 6.44, "resistivity_times_mean_free_path_1e-16_ohm_m2": 29.9, "lowest_plasma_frequency_eV": 2.67, "highest_plasma_frequency_eV": 3.64, "resistivity_times_mean_free_path_along_best_axis_1e-16_ohm_m2": 25.5, "resistivity_times_mean_free_path_along_worst_axis_1e-16_ohm_m2": 45.7}, "structure": {"cell": {"a": 3.402, "c": 12.118}, "sites": [["Hf", "2b", "1/3", "2/3", 0], ["Zr", "2b", "1/3", "2/3", 0.3], ["C", "2a", 0, 0, 0.404], ["S", "2b", "1/3", "2/3", 0.6477]], "relaxed_in": "r²SCAN", "starting_structure": "a calculated one from the Open Quantum Materials Database"}, "ground_state": {"method": "r²SCAN", "program": "dft", "energy_above_hull_meV_per_atom": 0, "magnetic_order": "none"}, "notes_on_the_results": {"notes": ["The plasma frequency is 3.64 eV in the ab plane and 2.67 along c, with a root mean square of 3.35. On their own k-mesh, these sums have 0.16 states per eV and atom at the Fermi level.", "The resistivity times λ is 25.5 × 10⁻¹⁶ Ω m² in the ab plane and 45.7 along c, with a harmonic mean of 29.9."]}, "run_times": {"this_property": ["r²SCAN single point with band energies, 2 runs (8 atoms, 576 k-points): 23 s (bands at 72 k-points) and 34 s (bands at 160 k-points) on 4 vCPUs (AMD EPYC).", "r²SCAN single point with band energies, 3 runs (8 atoms, 576 k-points): from 14 s (bands at 375 k-points) to 17 s (bands at 320 k-points) on 16 vCPUs (AMD EPYC), summing to 47 s.", "BoltzTraP2, band interpolation and Boltzmann transport, 3 runs (8 atoms, 6 bands): from 5 s (72 irreducible k-points) to 7 s (375 irreducible k-points) on 4 vCPUs (Intel Xeon), summing to 18 s.", "Together these used 18 vCPU-minutes."]}}